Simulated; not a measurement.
{"fragment": "SiBr2", "formula": "SiBr2", "face": "C54-TiSi₂(111)", "about": "Part of a network of reactions for the thermal atomic layer deposition of TiSi2 on itself. The slab was cut from the crystal at rev-vdW-DF2's lattice (a = 4.805, b = 8.267, c = 8.541 Å), and is 6.9 Å thick, with its lowest 42% of atoms held and Si outermost. In rev-vdW-DF2 it had the lowest surface energy of 26 endings of 9 low-index faces that aren't polar, each in its smallest cell, at chemical potentials midway between those of the film's equilibria with its two neighbouring solids. In rev-vdW-DF2's tests of this slab with Cl, CO and an adatom, a finer k-mesh than the energies' moved an energy of adsorption by up to 0.01 eV (1.1%), a wider cell (where the site was the same) by 0.006 eV (0.5%), and more held layers by 0.04 eV (3.5%), where the percentages are of those energies' mean size. The film is taken to be this form of the crystal, though it may grow in another, or be amorphous.", "method": "Plane-wave PAW DFT. rev-vdW-DF2 made the structures and vibrations, from starts that learned potentials proposed, and r²SCAN+rVV10, optB88-vdW and RPBE are single points on those structures. optB88-vdW is close kin to rev-vdW-DF2, so their agreement shows little, and RPBE has no dispersion, so it binds large fragments too weakly. A star marks what is adsorbed. Each fragment is alone in its cell on a clean face, where a film that grows is crowded and rough. Energies are electronic, with no zero-point energy unless they say so. The slab is Ti24Si48, with its lowest 30 atoms held, in a cell of 1.36 nm² by 22.5 Å, with a dipole correction. Its k-mesh is 2×2 shifted for structures and 3×3 for energies, which are extrapolated from a Gaussian smearing of 0.2 eV. Each energy had a search for lower electronic states. rev-vdW-DF2's also tested for a magnet, and the other methods have spin only where it found one. Free molecules and solids were relaxed in rev-vdW-DF2 too, in cells and meshes of their own, and each method has one cutoff for them and the slab. Atoms count as bonded within 1.22 times the sum of their covalent radii plus 0.1 Å, and hollows of different stacking aren't told apart. Wavenumbers are with the slab held still, so by the reduced mass the stretch of a bond to one of its atoms is too low, by up to about half where that atom is much the lighter.", "search": "The learned potential PET-MAD relaxed 112 starts, which were made by docking it at random sites. It then tried 64 changes to the lowest. Another learned potential relaxed 144 more starts. DFT relaxed 5 of the proposed structures.", "known_errors": ["Against 9 binding energies of H, O and small molecules on Ru, Rh and Ir, derived from measurements, the mean absolute error was 0.33 eV (29% of the mean size) in rev-vdW-DF2, 0.49 (43%) in r²SCAN+rVV10, 0.33 (29%) in optB88-vdW and 0.29 (25%) in RPBE. In rev-vdW-DF2, all of them were too strong. RPBE's error is mostly that of NH₃ and two alkanes, which it binds too weakly or not at all. In rev-vdW-DF2, 7 differences between them of over 0.2 eV (0.61 on average) were 25% off, and 100% had the right sign. So rev-vdW-DF2 missed our pass mark (0.2 eV and 25%, with differences under 50% off and 85% right in sign). Trends between faces are barely tested. No measured case had a halogen, a precursor or a large ligand, or was on Mo or a compound.", "A random 75 early fragments were searched again, about three times as hard and from another seed. In rev-vdW-DF2 that found a state over 0.1 eV lower (3% of a mean formation energy) in 6 of them, by at most 0.8 eV. The larger ones among them had had about 50 to 65 starts on PET-MAD, where later ones have 112."], "first_starts_that_became_something_else_on_PET-MAD": {"SiBr* + Br*": 25, "2 Br* + Si*": 1}, "adsorption_energy_eV": {"reaction": "SiBr2(g) → SiBr2*", "rev-vdW-DF2": -2.04, "r²SCAN+rVV10": -2.28, "optB88-vdW": -1.99, "RPBE": -1.27, "range": "1.01 eV, 53% of their mean size (0.29 eV without RPBE)", "signs": "agree"}, "formation_energy_eV": {"reaction": "2 HBr(g) + SiH4(g) → SiBr2* + 3 H2(g)", "rev-vdW-DF2": -2.26, "r²SCAN+rVV10": -2.22, "optB88-vdW": -2.26, "RPBE": -1.4, "range": "0.86 eV, 42% of their mean size (0.04 eV without RPBE)", "signs": "agree"}, "desorption": {"about": "Whole, by detailed balance with an ideal gas, assuming that every collision sticks with no barrier, on 15 sites a nm². It may react sooner. The adsorbate's atoms vibrate harmonically on a rigid slab, with imaginary modes and those under 50 cm⁻¹ raised to that, which understates the entropy of what is loosely bound.", "°C": [200, 300, 400], "rev-vdW-DF2_zero_point_change_on_adsorbing_eV": 0.03, "free_energy_of_adsorption_at_10_Pa_eV": {"rev-vdW-DF2": [-0.7, -0.44, -0.18], "r²SCAN+rVV10": [-0.94, -0.68, -0.42], "optB88-vdW": [-0.66, -0.39, -0.13], "RPBE": [0.06, 0.33, 0.59]}, "log10_rate_constant_per_s": {"rev-vdW-DF2": [-3.7, -0.1, 2.3], "r²SCAN+rVV10": [-6.3, -2.3, 0.5], "optB88-vdW": [-3.2, 0.3, 2.7], "RPBE": [4.5, 6.6, 8.1], "range": [10.8, 8.9, 7.6], "range_without_RPBE": [3.1, 2.6, 2.2]}}, "in_rev-vdW-DF2": {"bonded": "Si to 2 Si and 1 Ti", "bonds_to_the_slab_Å": {"Si2–Ti(s)": [2.49], "Si2–Si(s)": [2.54, 2.9]}, "own_bonds_Å": {"Br1–Si2": 2.29, "Si2–Br3": 2.28}, "bader_charge_e": -0.31, "bader_charges_e": {"Br1": -0.62, "Si2": 0.94, "Br3": -0.62}, "work_function_eV": {"clean": 4.68, "with_it": 4.89}, "d_band_centre_of_the_bonded_atoms_when_clean_eV": 1.13, "largest_move_of_a_slab_atom_Å": 0.05, "wavenumbers_cm-1": "20 30 35 85 86 143 190 362 406", "poses_and_their_eV_above_it_on_the_structures_mesh": [["Si to 2 Si and 1 Ti", 0.0], ["Si to 1 Si and 1 Ti", 0.05]], "structure_Å": "Br1 0.00 0.00 2.80; Si2 -1.29 -1.19 1.34; Br3 -1.71 -3.04 2.61; Ti(s) -1.97 -0.51 -0.95; Si(s) -0.01 -2.07 -0.67; Si(s) -3.64 -2.20 -0.03"}, "doubts": ["Some of these results are doubtful; see the notes after them."], "notes_on_the_results": {"doubts": ["In DFT 1 of its 5 starts didn't stay whole, and the lowest of those became SiBr* + Br*, so this minimum may be a high and short-lived one, whose energy is no guide to how strongly the face binds it."]}, "run_times": ["a search for a fragment's poses with the learned potential PET-MAD (75 atoms): 292 s on 16 vCPUs (AMD EPYC).", "relaxations with a learned potential, and not DFT (75 atoms): 11 s on one shared H100.", "rev-vdW-DF2 relaxation of a slab, 6 runs (72 to 75 atoms): 25 to 141 s each on 16 vCPUs (AMD EPYC).", "rev-vdW-DF2 single point on a slab, with a search for lower electronic states, 4 runs (72 to 75 atoms): 15 to 202 s each on 16 vCPUs (AMD EPYC).", "r²SCAN+rVV10 single point on a slab, with a search for lower electronic states, 2 runs (72 to 75 atoms): 68 to 141 s each on 16 vCPUs (AMD EPYC).", "optB88-vdW single point on a slab, with a search for lower electronic states, 2 runs (72 to 75 atoms): 23 to 49 s each on 16 vCPUs (AMD EPYC).", "RPBE single point on a slab, with a search for lower electronic states, 2 runs (72 to 75 atoms): 31 to 38 s each on 16 vCPUs (AMD EPYC).", "rev-vdW-DF2 force constants of an adsorbate by finite differences in the DFT code (75 atoms): 204 s on 16 vCPUs (AMD EPYC)."]}